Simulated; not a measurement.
{"material": "amorphous PrYO₃ on 4H-SiC", "family": "amorphous insulators on GaN and silicon carbide", "design": {"channel": "4H-SiC", "host": "Y", "guest": "Pr", "share": 0.5, "nitrogen": 0}, "what": "one periodic stack of amorphous PrYO₃ and 4H-SiC(0001), with two interfaces", "formula": "Pr18Y18C120H24O66Si120", "method": "Quenched from the melt with the learned potential PET-MAD, and partly relaxed in r²SCAN (our DFT code) with the channel's inner planes held. The barriers use this stack's line-up, HSE06 edges for the channel, and dielectric-dependent PBE0 edges for the vibrating glass. The channel is two mirrored halves, whose backs are capped with hydrogen and face each other across a gap.", "check_against_measurements": {"summary": "Barriers for holes were compared with 18 photoemission values from three groups, mostly of simple oxides on GaN. A change of insulator within one group's values was 0.63 eV off, against 1.03 eV for predicting no change, but among the metal oxides alone it was hardly better than predicting no change. Barriers for electrons failed the same check (1.6 eV off, no better than no change), and oxynitrides, the interface's own dipole and the other properties are unchecked.", "properties": {"barrier for holes": {"bar": "missed, with an error in a change of 0.63 eV, where 0.5 was allowed and predicting no change gives 1.03", "least_change_taken_as_resolved": "0.65 eV"}}, "failed": {"barrier for electrons": "an error in a change of 1.63 eV, against a bar of 0.50 and 1.60 for predicting no change"}}, "known_limit": "Against 12 measured cases on GaN and SiC, ten of this method's conduction edges were within about 0.8 eV, as often high as low. MgO's was about 3 eV too low, and that of an oxide of Al and Ti 1.5 eV too high. So a change in the barrier for electrons between insulators was no better than predicting none. Where our DFT code holds a lanthanide's 4f shell in the core, it uses pslibrary's PAW files with an added f projector. That projector was set by agreement with VASP, so a repeat in VASP isn't wholly independent.", "caveats": ["The learned potential treated Pr as La. DFT has Pr with its 4f shell in the core, so the edges leave out any 4f levels.", "By our own rule, a cell is partly crystallised if its cations' strongest Bragg peak is over half a perfect crystal's. Glassy ones have 0.15 to 0.4 of it, and some lie between.", "The hybrid's gaps of these glasses can miss those of real films by about 2 eV either way. Silica's is 9.9 eV against a measured 8.9 (Afanas'ev and Stesmans, 2000), and MgO's barriers on GaN are 2.3 eV for holes and 0.1 for electrons, against a measured 1.2 and 2.8 (Supardan and colleagues, 2019)."], "quench_ps": 13.8, "partly_crystallised": false, "strongest_bragg_peak_of_the_cations": 0.478, "barriers_ev": {"electrons": 0.483, "holes": 1.762}, "r2scan_gap_at_one_k_point_ev": 1.404, "largest_force_left_ev_angstrom": 0.042, "structure_from_learned_potential": {"lattice_angstrom": [[9.228, 5.328, 0.0], [-9.228, 5.328, 0.0], [0.0, 0.0, 45.872]], "sites_fractional": [["Si", 0.0024, 0.5057, 0.5978], ["Si", 0.1701, 0.8357, 0.5963], ["Si", 0.0025, 0.0011, 0.5933], ["Si", 0.1679, 0.3348, 0.5984], ["Si", 0.3328, 0.6653, 0.5997], ["Si", 0.333, 0.1675, 0.5977], ["Si", 0.5031, 0.502, 0.598], ["Si", 0.6684, 0.8336, 0.5985], ["Si", 0.5009, 0.0026, 0.5995], ["Si", 0.6656, 0.3376, 0.5979], ["Si", 0.8377, 0.6698, 0.5965], ["Si", 0.8337, 0.172, 0.5989], ["C", 0.1696, 0.6686, 0.5834], ["C", 0.3365, 0.0028, 0.5836], ["C", 0.1686, 0.1698, 0.5831], ["C", 0.3346, 0.5008, 0.5844], ["C", 0.5008, 0.8345, 0.5854], ["C", 0.4986, 0.3342, 0.5835], ["C", 0.6696, 0.6691, 0.5836], ["C", 0.8331, 0.0033, 0.5842], ["C", 0.6668, 0.1686, 0.5846], ["C", 0.8345, 0.502, 0.5834], ["C", 0.0027, 0.8347, 0.5823], ["C", 0.0011, 0.3361, 0.5846], ["Si", 0.1675, 0.6667, 0.5427], ["Si", 0.3346, 0.0007, 0.5427], ["Si", 0.1672, 0.1674, 0.5422], ["Si", 0.3334, 0.5002, 0.5432], ["Si", 0.4997, 0.8334, 0.5436], ["Si", 0.4996, 0.3334, 0.5427], ["Si", 0.6667, 0.6668, 0.5427], ["Si", 0.8331, 0.0006, 0.5426], ["Si", 0.6664, 0.1667, 0.5432], ["Si", 0.8334, 0.5, 0.5426], ["Si", 0.0004, 0.8335, 0.5417], ["Si", 0.0001, 0.3339, 0.5431], ["C", 0.1667, 0.5, 0.5289], ["C", 0.3333, 0.8333, 0.5289], ["C", 0.1667, 1.0, 0.5289], ["C", 0.3333, 0.3333, 0.5289], ["C", 0.5, 0.6667, 0.5289], ["C", 0.5, 0.1667, 0.5289], ["C", 0.6667, 0.5, 0.5289], ["C", 0.8333, 0.8333, 0.5289], ["C", 0.6667, 1.0, 0.5289], ["C", 0.8333, 0.3333, 0.5289], ["C", 0.0, 0.6667, 0.5289], ["C", 0.0, 0.1667, 0.5289], ["Si", 0.1667, 0.5, 0.4876], ["Si", 0.3333, 0.8333, 0.4876], ["Si", 0.1667, 1.0, 0.4876], ["Si", 0.3333, 0.3333, 0.4876], ["Si", 0.5, 0.6667, 0.4876], ["Si", 0.5, 0.1667, 0.4876], ["Si", 0.6667, 0.5, 0.4876], ["Si", 0.8333, 0.8333, 0.4876], ["Si", 0.6667, 1.0, 0.4876], ["Si", 0.8333, 0.3333, 0.4876], ["Si", 0.0, 0.6667, 0.4876], ["Si", 0.0, 0.1667, 0.4876], ["C", 0.1667, 0.6667, 0.4739], ["C", 0.3333, 0.0, 0.4739], ["C", 0.1667, 0.1667, 0.4739], ["C", 0.3333, 0.5, 0.4739], ["C", 0.5, 0.8333, 0.4739], ["C", 0.5, 0.3333, 0.4739], ["C", 0.6667, 0.6667, 0.4739], ["C", 0.8333, 0.0, 0.4739], ["C", 0.6667, 0.1667, 0.4739], ["C", 0.8333, 0.5, 0.4739], ["C", 0.0, 0.8333, 0.4739], ["C", 0.0, 0.3333, 0.4739], ["Si", 0.1667, 0.6667, 0.4327], ["Si", 0.3333, 0.0, 0.4327], ["Si", 0.1667, 0.1667, 0.4327], ["Si", 0.3333, 0.5, 0.4327], ["Si", 0.5, 0.8333, 0.4327], ["Si", 0.5, 0.3333, 0.4327], ["Si", 0.6667, 0.6667, 0.4327], ["Si", 0.8333, 0.0, 0.4327], ["Si", 0.6667, 0.1667, 0.4327], ["Si", 0.8333, 0.5, 0.4327], ["Si", 0.0, 0.8333, 0.4327], ["Si", 0.0, 0.3333, 0.4327], ["C", 1.0, 0.5, 0.4191], ["C", 0.1667, 0.8333, 0.4191], ["C", 0.0, 0.0, 0.4191], ["C", 0.1667, 0.3333, 0.4191], ["C", 0.3333, 0.6667, 0.4191], ["C", 0.3333, 0.1667, 0.4191], ["C", 0.5, 0.5, 0.4191], ["C", 0.6667, 0.8333, 0.4191], ["C", 0.5, 1.0, 0.4191], ["C", 0.6667, 0.3333, 0.4191], ["C", 0.8333, 0.6667, 0.4191], ["C", 0.8333, 0.1667, 0.4191], ["Si", 1.0, 0.5, 0.3778], ["Si", 0.1667, 0.8333, 0.3778], ["Si", 0.0, 0.0, 0.3778], ["Si", 0.1667, 0.3333, 0.3778], ["Si", 0.3333, 0.6667, 0.3778], ["Si", 0.3333, 0.1667, 0.3778], ["Si", 0.5, 0.5, 0.3778], ["Si", 0.6667, 0.8333, 0.3778], ["Si", 0.5, 1.0, 0.3778], ["Si", 0.6667, 0.3333, 0.3778], ["Si", 0.8333, 0.6667, 0.3778], ["Si", 0.8333, 0.1667, 0.3778], ["C", 0.1667, 0.6667, 0.3641], ["C", 0.3333, 0.0, 0.3641], ["C", 0.1667, 0.1667, 0.3641], ["C", 0.3333, 0.5, 0.3641], ["C", 0.5, 0.8333, 0.3641], ["C", 0.5, 0.3333, 0.3641], ["C", 0.6667, 0.6667, 0.3641], ["C", 0.8333, 0.0, 0.3641], ["C", 0.6667, 0.1667, 0.3641], ["C", 0.8333, 0.5, 0.3641], ["C", 0.0, 0.8333, 0.3641], ["C", 0.0, 0.3333, 0.3641], ["H", 0.1667, 0.6667, 0.3408], ["H", 0.3333, 0.0, 0.3408], ["H", 0.1667, 0.1667, 0.3408], ["H", 0.3333, 0.5, 0.3408], ["H", 0.5, 0.8333, 0.3408], ["H", 0.5, 0.3333, 0.3408], ["H", 0.6667, 0.6667, 0.3408], ["H", 0.8333, 0.0, 0.3408], ["H", 0.6667, 0.1667, 0.3408], ["H", 0.8333, 0.5, 0.3408], ["H", 0.0, 0.8333, 0.3408], ["H", 0.0, 0.3333, 0.3408], ["Si", 0.9983, 0.4995, 0.9981], ["Si", 0.1711, 0.8375, 0.9996], ["Si", 0.0024, 0.002, 0.0006], ["Si", 0.168, 0.3338, 0.9987], ["Si", 0.333, 0.6691, 0.0002], ["Si", 0.3338, 0.1683, 0.0037], ["Si", 0.4972, 0.4994, 0.9999], ["Si", 0.6585, 0.8325, 0.9995], ["Si", 0.5043, 0.0099, 0.9998], ["Si", 0.6692, 0.3364, 0.9987], ["Si", 0.8327, 0.6691, 0.9982], ["Si", 0.8355, 0.1653, 0.998], ["C", 0.1649, 0.6674, 0.0132], ["C", 0.3352, 0.0018, 0.0146], ["C", 0.1666, 0.1687, 0.0146], ["C", 0.3327, 0.5014, 0.0138], ["C", 0.4974, 0.8382, 0.014], ["C", 0.5025, 0.3353, 0.0138], ["C", 0.6653, 0.6675, 0.013], ["C", 0.832, 0.9982, 0.0131], ["C", 0.6719, 0.1717, 0.0132], ["C", 0.8334, 0.5029, 0.0129], ["C", 0.0012, 0.8338, 0.013], ["C", 0.0005, 0.3334, 0.0124], ["Si", 0.1659, 0.6665, 0.0544], ["Si", 0.3336, 0.0, 0.0554], ["Si", 0.1668, 0.1672, 0.0554], ["Si", 0.333, 0.5003, 0.0547], ["Si", 0.4996, 0.8343, 0.0548], ["Si", 0.5007, 0.3337, 0.055], ["Si", 0.6667, 0.6669, 0.0543], ["Si", 0.8329, 0.9998, 0.0544], ["Si", 0.6682, 0.1678, 0.0544], ["Si", 0.8334, 0.5005, 0.0542], ["Si", 0.9998, 0.8327, 0.0545], ["Si", 0.9999, 0.3334, 0.054], ["C", 0.1667, 0.5, 0.0685], ["C", 0.3333, 0.8333, 0.0685], ["C", 0.1667, 1.0, 0.0685], ["C", 0.3333, 0.3333, 0.0685], ["C", 0.5, 0.6667, 0.0685], ["C", 0.5, 0.1667, 0.0685], ["C", 0.6667, 0.5, 0.0685], ["C", 0.8333, 0.8333, 0.0685], ["C", 0.6667, 1.0, 0.0685], ["C", 0.8333, 0.3333, 0.0685], ["C", 0.0, 0.6667, 0.0685], ["C", 0.0, 0.1667, 0.0685], ["Si", 0.1667, 0.5, 0.1098], ["Si", 0.3333, 0.8333, 0.1098], ["Si", 0.1667, 1.0, 0.1098], ["Si", 0.3333, 0.3333, 0.1098], ["Si", 0.5, 0.6667, 0.1098], ["Si", 0.5, 0.1667, 0.1098], ["Si", 0.6667, 0.5, 0.1098], ["Si", 0.8333, 0.8333, 0.1098], ["Si", 0.6667, 1.0, 0.1098], ["Si", 0.8333, 0.3333, 0.1098], ["Si", 0.0, 0.6667, 0.1098], ["Si", 0.0, 0.1667, 0.1098], ["C", 0.1667, 0.6667, 0.1235], ["C", 0.3333, 0.0, 0.1235], ["C", 0.1667, 0.1667, 0.1235], ["C", 0.3333, 0.5, 0.1235], ["C", 0.5, 0.8333, 0.1235], ["C", 0.5, 0.3333, 0.1235], ["C", 0.6667, 0.6667, 0.1235], ["C", 0.8333, 0.0, 0.1235], ["C", 0.6667, 0.1667, 0.1235], ["C", 0.8333, 0.5, 0.1235], ["C", 0.0, 0.8333, 0.1235], ["C", 0.0, 0.3333, 0.1235], ["Si", 0.1667, 0.6667, 0.1647], ["Si", 0.3333, 0.0, 0.1647], ["Si", 0.1667, 0.1667, 0.1647], ["Si", 0.3333, 0.5, 0.1647], ["Si", 0.5, 0.8333, 0.1647], ["Si", 0.5, 0.3333, 0.1647], ["Si", 0.6667, 0.6667, 0.1647], ["Si", 0.8333, 0.0, 0.1647], ["Si", 0.6667, 0.1667, 0.1647], ["Si", 0.8333, 0.5, 0.1647], ["Si", 0.0, 0.8333, 0.1647], ["Si", 0.0, 0.3333, 0.1647], ["C", 1.0, 0.5, 0.1783], ["C", 0.1667, 0.8333, 0.1783], ["C", 0.0, 0.0, 0.1783], ["C", 0.1667, 0.3333, 0.1783], ["C", 0.3333, 0.6667, 0.1783], ["C", 0.3333, 0.1667, 0.1783], ["C", 0.5, 0.5, 0.1783], ["C", 0.6667, 0.8333, 0.1783], ["C", 0.5, 1.0, 0.1783], ["C", 0.6667, 0.3333, 0.1783], ["C", 0.8333, 0.6667, 0.1783], ["C", 0.8333, 0.1667, 0.1783], ["Si", 1.0, 0.5, 0.2196], ["Si", 0.1667, 0.8333, 0.2196], ["Si", 0.0, 0.0, 0.2196], ["Si", 0.1667, 0.3333, 0.2196], ["Si", 0.3333, 0.6667, 0.2196], ["Si", 0.3333, 0.1667, 0.2196], ["Si", 0.5, 0.5, 0.2196], ["Si", 0.6667, 0.8333, 0.2196], ["Si", 0.5, 1.0, 0.2196], ["Si", 0.6667, 0.3333, 0.2196], ["Si", 0.8333, 0.6667, 0.2196], ["Si", 0.8333, 0.1667, 0.2196], ["C", 0.1667, 0.6667, 0.2333], ["C", 0.3333, 0.0, 0.2333], ["C", 0.1667, 0.1667, 0.2333], ["C", 0.3333, 0.5, 0.2333], ["C", 0.5, 0.8333, 0.2333], ["C", 0.5, 0.3333, 0.2333], ["C", 0.6667, 0.6667, 0.2333], ["C", 0.8333, 0.0, 0.2333], ["C", 0.6667, 0.1667, 0.2333], ["C", 0.8333, 0.5, 0.2333], ["C", 0.0, 0.8333, 0.2333], ["C", 0.0, 0.3333, 0.2333], ["H", 0.1667, 0.6667, 0.2566], ["H", 0.3333, 0.0, 0.2566], ["H", 0.1667, 0.1667, 0.2566], ["H", 0.3333, 0.5, 0.2566], ["H", 0.5, 0.8333, 0.2566], ["H", 0.5, 0.3333, 0.2566], ["H", 0.6667, 0.6667, 0.2566], ["H", 0.8333, 0.0, 0.2566], ["H", 0.6667, 0.1667, 0.2566], ["H", 0.8333, 0.5, 0.2566], ["H", 0.0, 0.8333, 0.2566], ["H", 0.0, 0.3333, 0.2566], ["Y", 0.3119, 0.996, 0.6647], ["O", 0.32, 0.5922, 0.8475], ["Y", 0.3131, 0.5377, 0.8026], ["O", 0.3304, 0.9651, 0.9038], ["O", 0.6971, 0.8224, 0.8511], ["O", 0.2727, 0.2974, 0.9058], ["Pr", 0.4172, 0.1466, 0.8668], ["O", 0.3338, 0.6708, 0.9648], ["O", 0.8568, 0.6843, 0.6318], ["O", 0.8549, 0.2148, 0.7472], ["Pr", 0.4958, 0.8074, 0.6729], ["Y", 0.4397, 0.9685, 0.7973], ["O", 0.9409, 0.1426, 0.8308], ["O", 0.8327, 0.1538, 0.9625], ["Pr", 0.0868, 0.2543, 0.8741], ["Pr", 0.8658, 0.4732, 0.7339], ["O", 0.616, 0.0336, 0.6937], ["O", 0.656, 0.9965, 0.7913], ["O", 0.7902, 0.8823, 0.6885], ["Y", 0.7281, 0.2197, 0.9299], ["O", 0.262, 0.7282, 0.791], ["Y", 0.5908, 0.3975, 0.803], ["O", 0.8306, 0.6721, 0.9622], ["Pr", 0.1163, 0.4615, 0.6717], ["O", 0.3443, 0.3802, 0.7305], ["O", 0.468, 0.7533, 0.7276], ["Pr", 0.8597, 0.2509, 0.797], ["O", 0.017, 0.0125, 0.9653], ["O", 0.886, 0.4081, 0.6855], ["O", 0.991, 0.5001, 0.9628], ["Y", 0.5425, 0.5932, 0.737], ["O", 0.2414, 0.7699, 0.687], ["O", 0.8743, 0.2989, 0.8875], ["O", 0.6362, 0.8296, 0.9646], ["O", 0.7485, 0.8331, 0.75], ["O", 0.0392, 0.7219, 0.7497], ["O", 0.8673, 0.4726, 0.7892], ["Y", 0.7018, 0.6708, 0.6644], ["O", 0.5298, 0.6078, 0.7867], ["O", 0.0093, 0.5215, 0.633], ["Y", 0.8044, 0.4484, 0.8656], ["O", 0.6619, 0.2613, 0.8345], ["O", 0.1676, 0.8392, 0.6312], ["O", 0.1341, 0.0983, 0.7526], ["O", 0.6369, 0.0002, 0.9103], ["O", 0.3185, 0.1609, 0.633], ["Pr", 0.9531, 0.8527, 0.8651], ["O", 0.4367, 0.95, 0.8462], ["O", 0.6149, 0.4169, 0.753], ["O", 0.4547, 0.201, 0.6889], ["O", 0.4973, 0.0062, 0.6355], ["Y", 0.1081, 0.2947, 0.7381], ["O", 0.5044, 0.5814, 0.6882], ["Pr", 0.7115, 0.0446, 0.8618], ["Y", 0.0319, 0.6904, 0.7995], ["O", 0.0441, 0.6702, 0.8501], ["O", 0.1787, 0.3269, 0.9638], ["O", 0.5153, 0.5079, 0.6331], ["Pr", 0.1638, 0.1403, 0.8053], ["Y", 0.6504, 0.9822, 0.7384], ["Y", 0.265, 0.7447, 0.8653], ["Pr", 0.9614, 0.8762, 0.7263], ["O", 0.1207, 0.506, 0.7259], ["Pr", 0.8239, 0.922, 0.9331], ["Y", 0.6938, 0.2237, 0.6657], ["Y", 0.4298, 0.8624, 0.9334], ["O", 0.9085, 0.0395, 0.8883], ["O", 0.6809, 0.835, 0.6339], ["O", 0.5069, 0.0341, 0.9646], ["O", 0.3993, 0.154, 0.7944], ["Pr", 0.7421, 0.8241, 0.8003], ["O", 0.6116, 0.318, 0.8992], ["O", 0.3847, 0.3743, 0.8265], ["O", 0.1255, 0.3424, 0.7869], ["O", 0.2595, 0.6565, 0.9085], ["O", 0.8412, 0.6445, 0.6982], ["O", 0.6607, 0.3438, 0.6327], ["O", 0.4328, 0.9807, 0.7489], ["Pr", 0.9542, 0.0513, 0.6589], ["O", 0.1895, 0.8555, 0.9641], ["O", 0.0353, 0.8971, 0.9138], ["O", 0.8334, 0.1722, 0.6347], ["Pr", 0.041, 0.6804, 0.9297], ["O", 0.983, 0.8665, 0.8087], ["Y", 0.2589, 0.7416, 0.7362], ["Pr", 0.228, 0.0862, 0.9358], ["Pr", 0.5284, 0.5781, 0.8623], ["O", 0.4889, 0.4864, 0.9646], ["O", 0.835, 0.6111, 0.8992], ["Pr", 0.3985, 0.1924, 0.7407], ["O", 0.5422, 0.6077, 0.911], ["O", 0.0908, 0.9376, 0.6805], ["O", 0.0961, 0.2454, 0.6899], ["O", 0.7139, 0.5623, 0.8368], ["O", 0.3278, 0.6558, 0.635], ["O", 0.6673, 0.3408, 0.963], ["Pr", 0.3629, 0.3452, 0.6704], ["Y", 0.0133, 0.6911, 0.6648], ["O", 0.165, 0.3237, 0.6338], ["Y", 0.3259, 0.5001, 0.9346], ["Y", 0.6526, 0.5024, 0.9318], ["O", 0.1721, 0.078, 0.8553]]}, "structure_after_r2scan": {"lattice_angstrom": [[9.228, 5.328, 0.0], [-9.228, 5.328, 0.0], [0.0, 0.0, 45.872]], "sites_fractional": [["Si", 0.0, 0.5032, 0.598], ["Si", 0.1698, 0.8328, 0.5962], ["Si", 0.0012, 0.9989, 0.5877], ["Si", 0.1663, 0.3336, 0.5986], ["Si", 0.3298, 0.6613, 0.5997], ["Si", 0.3323, 0.1632, 0.5981], ["Si", 0.4996, 0.4968, 0.5983], ["Si", 0.6635, 0.8275, 0.5991], ["Si", 0.499, 0.9984, 0.5994], ["Si", 0.6644, 0.3346, 0.5985], ["Si", 0.8341, 0.6669, 0.5966], ["Si", 0.8334, 0.1704, 0.5994], ["C", 0.1674, 0.6659, 0.5835], ["C", 0.3351, 0.9999, 0.5837], ["C", 0.1675, 0.1675, 0.5834], ["C", 0.3329, 0.4979, 0.5844], ["C", 0.499, 0.8312, 0.5855], ["C", 0.497, 0.3305, 0.5839], ["C", 0.6665, 0.6654, 0.5839], ["C", 0.832, 0.9995, 0.5853], ["C", 0.6662, 0.1658, 0.585], ["C", 0.8327, 0.5002, 0.5838], ["C", 0.0013, 0.8322, 0.5824], ["C", 0.9998, 0.334, 0.5849], ["Si", 0.1675, 0.6663, 0.5428], ["Si", 0.3349, 0.0003, 0.5428], ["Si", 0.1681, 0.168, 0.5416], ["Si", 0.333, 0.4999, 0.5433], ["Si", 0.499, 0.8322, 0.5437], ["Si", 0.4996, 0.3325, 0.543], ["Si", 0.6655, 0.6655, 0.5429], ["Si", 0.8321, 0.9999, 0.542], ["Si", 0.6665, 0.1669, 0.5435], ["Si", 0.8326, 0.4995, 0.5429], ["Si", 0.0003, 0.8322, 0.5411], ["Si", 0.9998, 0.3342, 0.5433], ["C", 0.1667, 0.5, 0.5289], ["C", 0.3333, 0.8333, 0.5289], ["C", 0.1667, 1.0, 0.5289], ["C", 0.3333, 0.3333, 0.5289], ["C", 0.5, 0.6667, 0.5289], ["C", 0.5, 0.1667, 0.5289], ["C", 0.6667, 0.5, 0.5289], ["C", 0.8333, 0.8333, 0.5289], ["C", 0.6667, 1.0, 0.5289], ["C", 0.8333, 0.3333, 0.5289], ["C", 0.0, 0.6667, 0.5289], ["C", 0.0, 0.1667, 0.5289], ["Si", 0.1667, 0.5, 0.4876], ["Si", 0.3333, 0.8333, 0.4876], ["Si", 0.1667, 1.0, 0.4876], ["Si", 0.3333, 0.3333, 0.4876], ["Si", 0.5, 0.6667, 0.4876], ["Si", 0.5, 0.1667, 0.4876], ["Si", 0.6667, 0.5, 0.4876], ["Si", 0.8333, 0.8333, 0.4876], ["Si", 0.6667, 1.0, 0.4876], ["Si", 0.8333, 0.3333, 0.4876], ["Si", 0.0, 0.6667, 0.4876], ["Si", 0.0, 0.1667, 0.4876], ["C", 0.1667, 0.6667, 0.4739], ["C", 0.3333, 0.0, 0.4739], ["C", 0.1667, 0.1667, 0.4739], ["C", 0.3333, 0.5, 0.4739], ["C", 0.5, 0.8333, 0.4739], ["C", 0.5, 0.3333, 0.4739], ["C", 0.6667, 0.6667, 0.4739], ["C", 0.8333, 0.0, 0.4739], ["C", 0.6667, 0.1667, 0.4739], ["C", 0.8333, 0.5, 0.4739], ["C", 0.0, 0.8333, 0.4739], ["C", 0.0, 0.3333, 0.4739], ["Si", 0.1667, 0.6667, 0.4327], ["Si", 0.3333, 0.0, 0.4327], ["Si", 0.1667, 0.1667, 0.4327], ["Si", 0.3333, 0.5, 0.4327], ["Si", 0.5, 0.8333, 0.4327], ["Si", 0.5, 0.3333, 0.4327], ["Si", 0.6667, 0.6667, 0.4327], ["Si", 0.8333, 0.0, 0.4327], ["Si", 0.6667, 0.1667, 0.4327], ["Si", 0.8333, 0.5, 0.4327], ["Si", 0.0, 0.8333, 0.4327], ["Si", 0.0, 0.3333, 0.4327], ["C", 1.0, 0.5, 0.4191], ["C", 0.1667, 0.8333, 0.4191], ["C", 0.0, 0.0, 0.4191], ["C", 0.1667, 0.3333, 0.4191], ["C", 0.3333, 0.6667, 0.4191], ["C", 0.3333, 0.1667, 0.4191], ["C", 0.5, 0.5, 0.4191], ["C", 0.6667, 0.8333, 0.4191], ["C", 0.5, 1.0, 0.4191], ["C", 0.6667, 0.3333, 0.4191], ["C", 0.8333, 0.6667, 0.4191], ["C", 0.8333, 0.1667, 0.4191], ["Si", 1.0, 0.5, 0.3778], ["Si", 0.1667, 0.8333, 0.3778], ["Si", 0.0, 0.0, 0.3778], ["Si", 0.1667, 0.3333, 0.3778], ["Si", 0.3333, 0.6667, 0.3778], ["Si", 0.3333, 0.1667, 0.3778], ["Si", 0.5, 0.5, 0.3778], ["Si", 0.6667, 0.8333, 0.3778], ["Si", 0.5, 1.0, 0.3778], ["Si", 0.6667, 0.3333, 0.3778], ["Si", 0.8333, 0.6667, 0.3778], ["Si", 0.8333, 0.1667, 0.3778], ["C", 0.1667, 0.6667, 0.3641], ["C", 0.3333, 0.0, 0.3641], ["C", 0.1667, 0.1667, 0.3641], ["C", 0.3333, 0.5, 0.3641], ["C", 0.5, 0.8333, 0.3641], ["C", 0.5, 0.3333, 0.3641], ["C", 0.6667, 0.6667, 0.3641], ["C", 0.8333, 0.0, 0.3641], ["C", 0.6667, 0.1667, 0.3641], ["C", 0.8333, 0.5, 0.3641], ["C", 0.0, 0.8333, 0.3641], ["C", 0.0, 0.3333, 0.3641], ["H", 0.1667, 0.6667, 0.3408], ["H", 0.3333, 0.0, 0.3408], ["H", 0.1667, 0.1667, 0.3408], ["H", 0.3333, 0.5, 0.3408], ["H", 0.5, 0.8333, 0.3408], ["H", 0.5, 0.3333, 0.3408], ["H", 0.6667, 0.6667, 0.3408], ["H", 0.8333, 0.0, 0.3408], ["H", 0.6667, 0.1667, 0.3408], ["H", 0.8333, 0.5, 0.3408], ["H", 0.0, 0.8333, 0.3408], ["H", 0.0, 0.3333, 0.3408], ["Si", 0.9981, 0.499, 0.9979], ["Si", 0.1681, 0.8351, 0.9993], ["Si", 0.9992, 0.9985, 0.0009], ["Si", 0.1676, 0.3337, 0.9989], ["Si", 0.3323, 0.6683, 0.9996], ["Si", 0.334, 0.168, 0.0093], ["Si", 0.4954, 0.4992, 0.9995], ["Si", 0.6582, 0.8291, 0.9993], ["Si", 0.5053, 0.0082, 0.9997], ["Si", 0.6693, 0.3349, 0.9985], ["Si", 0.831, 0.6663, 0.9981], ["Si", 0.8345, 0.1644, 0.9978], ["C", 0.165, 0.667, 0.0129], ["C", 0.3345, 0.0007, 0.0142], ["C", 0.166, 0.1669, 0.0146], ["C", 0.332, 0.5009, 0.0137], ["C", 0.4973, 0.8367, 0.0136], ["C", 0.5021, 0.3349, 0.0136], ["C", 0.6642, 0.6649, 0.0129], ["C", 0.8309, 0.9974, 0.013], ["C", 0.6712, 0.1707, 0.0131], ["C", 0.8326, 0.501, 0.0128], ["C", 0.9996, 0.8318, 0.0131], ["C", 0.9999, 0.3322, 0.0122], ["Si", 0.1656, 0.6661, 0.0542], ["Si", 0.3334, 0.999, 0.0558], ["Si", 0.1658, 0.1668, 0.056], ["Si", 0.3329, 0.5009, 0.0545], ["Si", 0.4998, 0.8341, 0.0545], ["Si", 0.5015, 0.3346, 0.0556], ["Si", 0.6662, 0.6665, 0.0542], ["Si", 0.8321, 0.9991, 0.0543], ["Si", 0.6687, 0.1677, 0.0543], ["Si", 0.8335, 0.5001, 0.054], ["Si", 0.9989, 0.8316, 0.0544], ["Si", 0.9998, 0.3335, 0.0538], ["C", 0.1667, 0.5, 0.0685], ["C", 0.3333, 0.8333, 0.0685], ["C", 0.1667, 1.0, 0.0685], ["C", 0.3333, 0.3333, 0.0685], ["C", 0.5, 0.6667, 0.0685], ["C", 0.5, 0.1667, 0.0685], ["C", 0.6667, 0.5, 0.0685], ["C", 0.8333, 0.8333, 0.0685], ["C", 0.6667, 1.0, 0.0685], ["C", 0.8333, 0.3333, 0.0685], ["C", 0.0, 0.6667, 0.0685], ["C", 0.0, 0.1667, 0.0685], ["Si", 0.1667, 0.5, 0.1098], ["Si", 0.3333, 0.8333, 0.1098], ["Si", 0.1667, 1.0, 0.1098], ["Si", 0.3333, 0.3333, 0.1098], ["Si", 0.5, 0.6667, 0.1098], ["Si", 0.5, 0.1667, 0.1098], ["Si", 0.6667, 0.5, 0.1098], ["Si", 0.8333, 0.8333, 0.1098], ["Si", 0.6667, 1.0, 0.1098], ["Si", 0.8333, 0.3333, 0.1098], ["Si", 0.0, 0.6667, 0.1098], ["Si", 0.0, 0.1667, 0.1098], ["C", 0.1667, 0.6667, 0.1235], ["C", 0.3333, 0.0, 0.1235], ["C", 0.1667, 0.1667, 0.1235], ["C", 0.3333, 0.5, 0.1235], ["C", 0.5, 0.8333, 0.1235], ["C", 0.5, 0.3333, 0.1235], ["C", 0.6667, 0.6667, 0.1235], ["C", 0.8333, 0.0, 0.1235], ["C", 0.6667, 0.1667, 0.1235], ["C", 0.8333, 0.5, 0.1235], ["C", 0.0, 0.8333, 0.1235], ["C", 0.0, 0.3333, 0.1235], ["Si", 0.1667, 0.6667, 0.1647], ["Si", 0.3333, 0.0, 0.1647], ["Si", 0.1667, 0.1667, 0.1647], ["Si", 0.3333, 0.5, 0.1647], ["Si", 0.5, 0.8333, 0.1647], ["Si", 0.5, 0.3333, 0.1647], ["Si", 0.6667, 0.6667, 0.1647], ["Si", 0.8333, 0.0, 0.1647], ["Si", 0.6667, 0.1667, 0.1647], ["Si", 0.8333, 0.5, 0.1647], ["Si", 0.0, 0.8333, 0.1647], ["Si", 0.0, 0.3333, 0.1647], ["C", 1.0, 0.5, 0.1783], ["C", 0.1667, 0.8333, 0.1783], ["C", 0.0, 0.0, 0.1783], ["C", 0.1667, 0.3333, 0.1783], ["C", 0.3333, 0.6667, 0.1783], ["C", 0.3333, 0.1667, 0.1783], ["C", 0.5, 0.5, 0.1783], ["C", 0.6667, 0.8333, 0.1783], ["C", 0.5, 1.0, 0.1783], ["C", 0.6667, 0.3333, 0.1783], ["C", 0.8333, 0.6667, 0.1783], ["C", 0.8333, 0.1667, 0.1783], ["Si", 1.0, 0.5, 0.2196], ["Si", 0.1667, 0.8333, 0.2196], ["Si", 0.0, 0.0, 0.2196], ["Si", 0.1667, 0.3333, 0.2196], ["Si", 0.3333, 0.6667, 0.2196], ["Si", 0.3333, 0.1667, 0.2196], ["Si", 0.5, 0.5, 0.2196], ["Si", 0.6667, 0.8333, 0.2196], ["Si", 0.5, 1.0, 0.2196], ["Si", 0.6667, 0.3333, 0.2196], ["Si", 0.8333, 0.6667, 0.2196], ["Si", 0.8333, 0.1667, 0.2196], ["C", 0.1667, 0.6667, 0.2333], ["C", 0.3333, 0.0, 0.2333], ["C", 0.1667, 0.1667, 0.2333], ["C", 0.3333, 0.5, 0.2333], ["C", 0.5, 0.8333, 0.2333], ["C", 0.5, 0.3333, 0.2333], ["C", 0.6667, 0.6667, 0.2333], ["C", 0.8333, 0.0, 0.2333], ["C", 0.6667, 0.1667, 0.2333], ["C", 0.8333, 0.5, 0.2333], ["C", 0.0, 0.8333, 0.2333], ["C", 0.0, 0.3333, 0.2333], ["H", 0.1667, 0.6667, 0.2566], ["H", 0.3333, 0.0, 0.2566], ["H", 0.1667, 0.1667, 0.2566], ["H", 0.3333, 0.5, 0.2566], ["H", 0.5, 0.8333, 0.2566], ["H", 0.5, 0.3333, 0.2566], ["H", 0.6667, 0.6667, 0.2566], ["H", 0.8333, 0.0, 0.2566], ["H", 0.6667, 0.1667, 0.2566], ["H", 0.8333, 0.5, 0.2566], ["H", 0.0, 0.8333, 0.2566], ["H", 0.0, 0.3333, 0.2566], ["Y", 0.3085, 0.9854, 0.665], ["O", 0.2726, 0.5288, 0.8488], ["Y", 0.2932, 0.503, 0.8026], ["O", 0.3355, 0.9893, 0.9072], ["O", 0.6623, 0.7924, 0.8501], ["O", 0.2467, 0.2855, 0.9051], ["Pr", 0.404, 0.1277, 0.8654], ["O", 0.333, 0.6687, 0.9641], ["O", 0.8557, 0.6899, 0.6318], ["O", 0.839, 0.1918, 0.7459], ["Pr", 0.4817, 0.7868, 0.6727], ["Y", 0.4237, 0.9446, 0.7975], ["O", 0.9168, 0.1038, 0.8283], ["O", 0.8279, 0.1512, 0.962], ["Pr", 0.071, 0.2386, 0.871], ["Pr", 0.8522, 0.4529, 0.7336], ["O", 0.5901, 0.0134, 0.6937], ["O", 0.6402, 0.9758, 0.7904], ["O", 0.7817, 0.8699, 0.6892], ["Y", 0.7113, 0.2096, 0.9295], ["O", 0.2449, 0.7023, 0.7943], ["Y", 0.5772, 0.3687, 0.8025], ["O", 0.8283, 0.6666, 0.9621], ["Pr", 0.0968, 0.4405, 0.6714], ["O", 0.3296, 0.3602, 0.73], ["O", 0.453, 0.7321, 0.7275], ["Pr", 0.8441, 0.2241, 0.7954], ["O", 0.014, 0.011, 0.9659], ["O", 0.8693, 0.3803, 0.6861], ["O", 0.9927, 0.5001, 0.9626], ["Y", 0.5281, 0.5734, 0.7373], ["O", 0.231, 0.7505, 0.6868], ["O", 0.8646, 0.2813, 0.8859], ["O", 0.6366, 0.8189, 0.9644], ["O", 0.7331, 0.808, 0.7495], ["O", 0.024, 0.6982, 0.7495], ["O", 0.8513, 0.4466, 0.7889], ["Y", 0.6922, 0.6544, 0.6646], ["O", 0.5126, 0.587, 0.7871], ["O", 0.003, 0.5158, 0.6332], ["Y", 0.7932, 0.4312, 0.8652], ["O", 0.6493, 0.2312, 0.8338], ["O", 0.163, 0.835, 0.6312], ["O", 0.1219, 0.0737, 0.7511], ["O", 0.6261, 0.9921, 0.9106], ["O", 0.3122, 0.1515, 0.6333], ["Pr", 0.9335, 0.8365, 0.8653], ["O", 0.4157, 0.922, 0.8471], ["O", 0.6008, 0.3903, 0.7527], ["O", 0.4398, 0.1881, 0.6894], ["O", 0.4928, 0.9982, 0.6355], ["Y", 0.0932, 0.2707, 0.7372], ["O", 0.4947, 0.5691, 0.6883], ["Pr", 0.694, 0.0247, 0.8613], ["Y", 0.0115, 0.666, 0.7994], ["O", 0.0234, 0.645, 0.8491], ["O", 0.1787, 0.3209, 0.9642], ["O", 0.5082, 0.4978, 0.6335], ["Pr", 0.1448, 0.11, 0.8046], ["Y", 0.6349, 0.9601, 0.7375], ["Y", 0.2421, 0.7056, 0.8616], ["Pr", 0.9469, 0.8533, 0.7266], ["O", 0.1085, 0.4841, 0.7256], ["Pr", 0.8239, 0.9401, 0.9342], ["Y", 0.6814, 0.2036, 0.6651], ["Y", 0.4142, 0.8619, 0.9328], ["O", 0.888, 0.0185, 0.8862], ["O", 0.6743, 0.8275, 0.6347], ["O", 0.5077, 0.0317, 0.9646], ["O", 0.3829, 0.1284, 0.7943], ["Pr", 0.7256, 0.8066, 0.8003], ["O", 0.6024, 0.3121, 0.8979], ["O", 0.367, 0.3444, 0.8257], ["O", 0.1072, 0.3104, 0.7864], ["O", 0.2404, 0.6614, 0.9076], ["O", 0.8314, 0.6257, 0.6976], ["O", 0.661, 0.3384, 0.6333], ["O", 0.4131, 0.9557, 0.7491], ["Pr", 0.9451, 0.0312, 0.6589], ["O", 0.1892, 0.8565, 0.9638], ["O", 0.0211, 0.892, 0.9136], ["O", 0.8338, 0.1642, 0.6353], ["Pr", 0.0317, 0.6796, 0.9301], ["O", 0.9625, 0.8428, 0.8079], ["Y", 0.2446, 0.7203, 0.7356], ["Pr", 0.2132, 0.0831, 0.9342], ["Pr", 0.5076, 0.5482, 0.8609], ["O", 0.4827, 0.4802, 0.9643], ["O", 0.8298, 0.6011, 0.8984], ["Pr", 0.3837, 0.1706, 0.7404], ["O", 0.5209, 0.5831, 0.9093], ["O", 0.0816, 0.9233, 0.6804], ["O", 0.0835, 0.2248, 0.6889], ["O", 0.6938, 0.5326, 0.8363], ["O", 0.3206, 0.6487, 0.6349], ["O", 0.663, 0.3381, 0.9627], ["Pr", 0.3495, 0.3315, 0.6705], ["Y", 0.0089, 0.6847, 0.6643], ["O", 0.1626, 0.3173, 0.634], ["Y", 0.314, 0.4925, 0.934], ["Y", 0.6479, 0.5012, 0.9314], ["O", 0.1579, 0.0543, 0.8547]]}, "definitions": "The barrier for holes is the channel's valence edge less the insulator's, and that for electrons is the insulator's conduction edge less the channel's. By our own rule, the glass's valence edge passes over one filled level for every 20 anions, which in oxides usually puts it 0.2 to 0.7 eV under the highest, and with nitrogen can put it further. Its conduction edge passes over up to as many empty levels that are spread over fewer than ten atoms.", "run_times": ["r²SCAN and HSE06 on the channel's crystal in our DFT code (8 atoms): 8 s on 16 vCPUs (Intel Xeon).", "melt, quench and vibrations of the glass with PET-MAD, 6 runs (95 atoms): 1,879 to 1,915 s each on 4 vCPUs (AMD EPYC).", "r²SCAN relaxation of the glass in our DFT code, 6 runs (95 atoms): 164 to 748 s each on 16 vCPUs (AMD EPYC, Intel Xeon).", "levels of the glass in our DFT code, once with HSE06 and twice with dielectric-dependent PBE0, 6 runs (95 atoms): 259 to 414 s each on 16 vCPUs (AMD EPYC).", "melt and quench of the insulator on the channel with PET-MAD, 10 runs (270 atoms): 901 to 5,745 s each on 16 vCPUs (AMD EPYC, Intel Xeon).", "r²SCAN relaxation of the stack in our DFT code, 10 runs (366 atoms): 202 to 767 s each on 16 vCPUs (AMD EPYC, Intel Xeon)."]}